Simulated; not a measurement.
{"formula": "LaMgPH2", "space_group": "P4mm", "property": "orbital make-up of the electronic states", "method": {"name": "r²SCAN, with Löwdin's projections of the states", "program": "our DFT code", "known_error": "In our tests on 61 crystals, our DFT code and VASP agreed within 0.05 eV on a centre and 1 point on a share nine times in ten, but another choice of orbitals often changes a share by 10 to 60% of itself, and typically moves a centre by 0.1 eV, or by 0.3 for an early metal's d and 0.7 for a metal's p."}, "notes": ["Our DFT code projects the states on free atoms' orbitals, made orthogonal by Löwdin's method, and our own script averages over energy, so counts and shares are approximate.", "A shell's centre is the mean energy of the middle 80% of its filled states, over all its element's atoms, and its marks are the means around their 10% and 90% points. Its count includes its share of the bonds, so a formally empty shell has one too.", "Energies are from the valence-band top, and states are counted down to −12 eV, or −17 for La 5d and P 3p. A shell may have gaps between its marks, so its centre is a mean and needn't be a level. Weight in a distant band can pull a mark far out, and the centre too.", "The shares of the highest filled and the lowest empty state are means over any states that are degenerate with them. Those within 0.3 eV can differ, since a flatter band nearby can outweigh that state.", "The rest of the states lies in shells that aren't named, such as most elements' outer s, or in no orbital, as between the atoms. Most metals' empty p shells aren't projected on, so their neighbours' counts and shares take in part of that weight.", "The d shell of La is wide enough to take in part of the neighbours' states, so its weight in the filled states can be too high.", "The f shell of La is empty in the free atom, so its count is mixed in from other states, and its weight in the filled states depends much on the projection.", "r²SCAN puts the empty f levels of La too low, so their share of the lowest empty states can be too high.", "The remaining notes are on the crystal's structure and ground state.", "The gap in r²SCAN is typically 20 to 30% too narrow, by our tests."], "structure": {"cell": {"a": 4.027, "c": 5.356}, "sites": [["La", "1a", 0, 0, 0], ["Mg", "1b", 0.5, 0.5, 0.3844], ["P", "1b", 0.5, 0.5, 0.8561], ["H", "2c", 0.5, 0, 0.3025]], "relaxed_in": "r²SCAN", "starting_structure": "a calculated one from the Alexandria database"}, "values": {"filled_shells": {"La 5d": {"electrons_per_atom": 2.0, "centre_eV": null, "lower_mark_eV": null, "upper_mark_eV": -0.8}, "La 4f": {"electrons_per_atom": 0.2, "centre_eV": -1.35, "lower_mark_eV": -4.5, "upper_mark_eV": -0.4}, "P 3p": {"electrons_per_atom": 4.2, "centre_eV": -1.36, "lower_mark_eV": -3.2, "upper_mark_eV": -0.6}, "H 1s": {"electrons_per_atom": 1.4, "centre_eV": -3.96, "lower_mark_eV": -5.3, "upper_mark_eV": -1.9}}, "shares_within_0.3_eV_of_the_valence_band_top_percent": {"P 3p": 72, "La 5d": 14, "La 4f": 9, "H 1s": 1, "the rest": 4}, "shares_within_0.3_eV_of_the_conduction_band_bottom_percent": {"La 5d": 73, "La 4f": 6, "P 3p": 3, "H 1s": 1, "the rest": 17}, "shares_of_the_highest_filled_state_percent": {"P 3p": 78, "La 4f": 11, "La 5d": 8, "the rest": 4}, "shares_of_the_lowest_empty_state_percent": {"La 5d": 77, "La 4f": 5, "P 3p": 2, "H 1s": 1, "the rest": 15}}, "ground_state": {"method": "r²SCAN", "program": "our DFT code", "energy_above_hull_meV_per_atom": 74, "magnetic_order": "none"}, "notes_on_the_results": {"notes": ["Part of La 5d lies far down, among the s bands, which pull its lower mark down to −7.6 eV, and can pull its centre too, which comes out at −2.77 eV, so neither is given as a value."]}, "run_times": {"this_property": ["Our DFT code, r²SCAN single point with density of states (5 atoms, 180 k-points, 2,156-point k-mesh for the density of states): 24 s on 4 vCPUs (Intel Xeon)."]}}